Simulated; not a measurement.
{"formula": "Rb2AuTaTe4", "space_group": "Fddd", "property": "relaxed structure and formation energy", "method": {"name": "r²SCAN+rVV10", "program": "dft"}, "notes": ["A learned potential took the relaxation's first steps, and DFT finished it. No distortion of lower symmetry was looked for, except any that an order of spins or orbitals brings, so the crystal may be unstable against one.", "The values with spin–orbit coupling rest on a further run, with no atom moved. All the others leave it out.", "The hull is built from a list of measured and predicted phases of these elements, in the same method. Most of those were relaxed by a learned potential and then loosely by DFT, which in a few left the potential's cell as it was.", "In our tests the cohesive energies of 22 transition metals missed by 0.4 eV per atom on average, and a compound carries its elements' errors in proportion.", "The formation energy is relative to bcc Rb, fcc Au, bcc Ta and trigonal Te.", "Our list of phases has no other structure of this formula, so none was compared.", "Without spin–orbit coupling, a narrow gap in r²SCAN+rVV10 of a compound of Sb, Te, Hg or Tl can be too wide as well as too narrow."], "values": {"formation_energy_eV_per_atom": -0.716, "energy_above_hull_meV_per_atom": 4, "cohesive_energy_eV_per_atom": 3.69, "band_gap_eV": 1.02, "gap_is_direct": false, "least_direct_gap_eV": 1.29, "density_g_per_cm3": 5.92, "volume_Å3_per_atom": 37.14, "magnetic_order": "none", "formation_energy_with_spin_orbit_eV_per_atom": -0.714, "band_gap_with_spin_orbit_eV": 1.01, "least_direct_gap_with_spin_orbit_eV": 1.25, "dimensions_of_bonding": 3, "is_polar": false, "nearest_neighbours_Å": {"Ta–Te": 2.64, "Au–Te": 2.74, "Rb–Te": 3.67}, "neighbours": {"Rb": "8 Te at 3.67 to 3.97 Å", "Au": "4 Te at 2.74 Å and 2 Ta at 3.07 Å [AuTe₄ tetrahedron]", "Ta": "4 Te at 2.64 Å and 2 Au at 3.07 Å [TaTe₄ tetrahedron, angles 107 to 114°]", "Te": "1 Ta at 2.64 Å, 1 Au at 2.74 Å (Ta–Te–Au 70°) and 4 Rb at 3.67 to 3.97 Å"}, "lowest_mixture_of_other_formulas": [{"formula": "Rb3TaTe4", "space_group": "Pnma", "share_of_atoms": 0.5, "formation_energy_eV_per_atom": -0.977, "structure_is_by_analogy": true}, {"formula": "RbAu2TaTe4", "space_group": "Ama2", "share_of_atoms": 0.5, "formation_energy_eV_per_atom": -0.463, "structure_is_by_analogy": true}], "energy_above_that_mixture_meV_per_atom": 4}, "structure": {"origin_choice": 2, "cell": {"a": 6.14, "b": 14.742, "c": 26.264}, "sites": [["Rb", "16g", 0.125, 0.125, 0.3078], ["Au", "8a", 0.125, 0.125, 0.125], ["Ta", "8b", 0.125, 0.125, 0.625], ["Te", "32h", 0.1103, 0.2703, 0.8151]], "relaxed_in": "r²SCAN+rVV10", "before_relaxation": {"source": "a calculated one from the Alexandria database", "space_group": "Fddd", "origin_choice": 2, "cell": {"a": 6.225, "b": 15.165, "c": 26.806}, "sites": [["Rb", "16g", 0.125, 0.125, 0.3088], ["Au", "8a", 0.125, 0.125, 0.125], ["Ta", "8b", 0.125, 0.125, 0.625], ["Te", "32h", 0.1072, 0.2723, 0.8156]]}}, "notes_on_the_results": {"notes": ["Through its 4 Te, Au shares edges with 2 Ta. Through its 4 Te, Ta shares edges with 2 Au. That count leaves out Rb.", "The relaxed crystal is itself among the listed phases, one from Alexandria.", "No moments survive from a start with parallel spins.", "The band gap is indirect, from a point near k = (0.57, 0, 0) to Γ. The least direct gap lies at a point near k = (0.55, 0, 0). Here k is in the reciprocal axes of the conventional cell."], "on_the_method": {"known_error": "On compounds with a large volume per atom in our tests, it missed measured formation enthalpies by 0.06 eV per atom and volumes by 1.7% on average. Its competing phases and elements may have used any of our builds. Put on one zero, their energies agreed within 0.13 meV per atom in nine of ten, but about one magnetic run in fifty ended in another state."}}, "run_times": {"relaxation_and_ground_state": ["The learned potential PET-MAD, first guess at the structure, which DFT may not use (16 atoms): 10 s on 4 vCPUs (AMD EPYC).", "r²SCAN+rVV10 single point, 2 runs (16 atoms): 19 s (15 k-points) and 56 s (20 k-points, spin-polarised) on 4 vCPUs (Intel Xeon).", "r²SCAN+rVV10 relaxation, 2 runs (16 atoms): 21 s (20 k-points, 7 steps) and 23 s (80 k-points, 2 steps) on 16 vCPUs (Intel Xeon).", "r²SCAN+rVV10 single point with band energies, 2 runs (16 atoms, 20 k-points): 10 s (bands at 12 k-points) and 18 s (bands at 32 k-points) on 16 vCPUs (Intel Xeon).", "r²SCAN+rVV10+SOC single point with band energies (16 atoms, 15 k-points, bands at 11 k-points): 27 s on 16 vCPUs (Intel Xeon).", "Together these used 32 vCPU-minutes."]}}